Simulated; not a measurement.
{"formula": "SrRh2Ge2", "space_group": "I4/mmm", "property": "electron–phonon coupling and superconductivity", "method": {"name": "Harmonic phonons and their coupling to the electrons by linear response in r²SCAN, without spin–orbit coupling, and then the isotropic Eliashberg equations, with an assumed μ* of 0.13, the conventional value (arXiv:cond-mat/9604124), which we take at the phonons' root mean square energy", "program": "dft", "known_error": "In our tests on 39 superconductors it gave 0.3 to 5.5 times the measured transition temperature, and typically 1.3 times, on 20 its λ was typically 1.5 times the value inferred from experiment, and a few metals that hardly superconduct, or don't, got transitions of up to 12 K."}, "notes": ["The mesh of phonons stands for a supercell 12 Å wide. The electrons' smearing of 0.4 eV, with which the phonons were calculated, can hide a weak charge-density wave. For the sums over the Fermi surface, the phonons and their coupling were interpolated onto a much denser mesh.", "A transition temperature of zero means that none was found down to 0.1 K."], "values": {"electron_phonon_coupling_lambda": 0.21, "lambda_by_the_element_that_moves": {"Sr": 0.05, "Rh": 0.08, "Ge": 0.08}, "three_lowest_branches_share_of_lambda_percent": 42, "most_strongly_coupled_share_of_the_zone_that_gives_half_of_lambda_percent": 38, "superconducting_temperature_K": 0.0, "superconducting_temperature_at_other_mu_star_K": {"0.10": 0, "0.16": 0}, "superconducting_temperature_anisotropic_K": 0.0, "sommerfeld_coefficient_with_phonon_enhancement_mJ_per_K2_per_mol_of_formula_units": 3.7, "states_of_both_spins_at_fermi_level_per_eV_per_atom": 0.26, "plasma_energy_eV": 4.1, "root_mean_square_fermi_speed_1e6_m_per_s": 0.68, "coupling_weighted_logarithmic_mean_phonon_energy_meV": 15, "coupling_weighted_root_mean_square_phonon_energy_meV": 18, "lambda_times_mean_square_phonon_energy_meV2": 71, "phonon_energy_below_which_half_of_lambda_lies_meV": 15, "highest_phonon_energy_meV": 32}, "structure": {"cell": {"a": 4.19, "c": 10.864}, "sites": [["Sr", "2a", 0, 0, 0], ["Rh", "4d", 0, 0.5, 0.25], ["Ge", "4e", 0, 0, 0.3664]], "relaxed_in": "r²SCAN", "starting_structure": "a calculated one from the Materials Project"}, "ground_state": {"method": "r²SCAN", "program": "dft", "energy_above_hull_meV_per_atom": 0, "magnetic_order": "none"}, "notes_on_the_results": {"notes": ["With an eighth of the points on the mesh for the Fermi surface, λ comes out within 1%. The full mesh's density of states is within 3% of the converged one. The phonons' own mesh wasn't refined. At q = (0.5, 0, 0.5) in the reciprocal axes of the cell that is given, where a distortion would double the primitive cell, the phonons are merely interpolated, so an instability there could be missed."]}, "run_times": {"this_property": ["r²SCAN single point, 2 runs (5 atoms): 4 s (128 k-points) and 12 s (864 k-points) on 4 vCPUs (Intel Xeon).", "r²SCAN relaxation (5 atoms, 400 k-points, 2 steps): 9 s on 4 vCPUs (Intel Xeon).", "r²SCAN DFPT electron–phonon coupling with its ground state, Boltzmann resistivity and Eliashberg equations (5 atoms, 432 k-points, 16-point q-mesh, 8,192-point fine k- and q-mesh): 1.8 h on 16 vCPUs (Intel Xeon).", "Together these used 28 vCPU-hours."]}}